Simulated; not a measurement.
{"formula": "Ba2IrPt3Sb4", "space_group": "P-4m2", "property": "relaxed structure and formation energy", "method": {"name": "r²SCAN", "program": "our DFT code", "known_error": "On compounds other than oxides and halides in our tests, it missed measured formation enthalpies by 0.06 eV per atom and volumes by 1.6% on average. Its competing phases and elements may have used any of our builds. Put on one zero, their energies agreed within 0.13 meV per atom in nine of ten, but about one magnetic run in fifty ended in another state."}, "notes": ["A learned potential took the relaxation's first steps, and DFT finished it. No distortion of lower symmetry was looked for, except any that an order of spins or orbitals brings, so the crystal may be unstable against one.", "The values with spin–orbit coupling rest on a further run, with no atom moved. All the others leave it out. In our tests on six compounds, our DFT code and VASP differed by 0.01 eV per atom on average in the coupling's effect on the formation energy.", "The hull is built from a list of measured and predicted phases of these elements, in the same method. Most of those were relaxed by a learned potential and then loosely by DFT, which in a few left the potential's cell as it was.", "In our tests the cohesive energies of 22 transition metals missed by 0.4 eV per atom on average, and a compound carries its elements' errors in proportion.", "The states at the Fermi level are averaged over about 0.1 eV.", "A label such as Pt1 counts that element's sites, in the structure's order.", "The formation energy is relative to bcc Ba, fcc Ir, fcc Pt and rhombohedral Sb.", "Our list of phases has no other structure of this formula, so none was compared."], "values": {"formation_energy_eV_per_atom": -0.788, "energy_above_hull_meV_per_atom": 54, "cohesive_energy_eV_per_atom": 4.63, "band_gap_eV": 0.0, "states_at_fermi_level_per_eV_per_atom": 0.57, "unenhanced_sommerfeld_coefficient_mJ_per_K2_per_mol_of_atoms": 1.34, "density_g_per_cm3": 10.6, "volume_Å3_per_atom": 24.12, "magnetic_order": "none", "formation_energy_with_spin_orbit_eV_per_atom": -0.763, "band_gap_with_spin_orbit_eV": 0.0, "states_at_fermi_level_with_spin_orbit_per_eV_per_atom": 0.56, "dimensions_of_bonding": 3, "is_polar": false, "nearest_neighbours_Å": {"Ir–Sb": 2.7, "Pt–Sb": 2.7, "Ba–Ir": 3.54}, "neighbours": {"Ba": "2 Ir at 3.54 Å, 6 Pt (2 at 3.54 and 4 at 3.66 Å) and 9 Sb (4 at 3.58, 4 at 3.64 and 1 at 3.87 Å)", "Ir": "4 Sb at 2.70 Å, 4 Pt at 3.38 Å and 4 Ba at 3.54 Å", "Pt1": "4 Sb at 2.70 Å, 4 Ir at 3.38 Å and 4 Ba at 3.54 Å", "Pt2": "5 Sb (4 at 2.71 and 1 at 2.74 Å) and 4 Ba at 3.66 Å", "Sb1 and Sb2": "4 Pt at 2.71 Å, 4 Sb at 3.38 Å and 4 Ba at 3.58 Å", "Sb3": "2 Ir at 2.70 Å, 3 Pt (2 at 2.70 and 1 at 2.74 Å) and 5 Ba (4 at 3.64 and 1 at 3.87 Å)"}, "lowest_mixture_of_other_formulas": [{"formula": "BaPt2Sb2", "space_group": "C2/m", "share_of_atoms": 0.5, "formation_energy_eV_per_atom": -0.897, "structure_is_from": "our own calculations"}, {"formula": "BaPtSb", "space_group": "P-6m2", "share_of_atoms": 0.3, "formation_energy_eV_per_atom": -1.094, "structure_is_from": "the Materials Project"}, {"formula": "IrSb2", "space_group": "P2_1/c", "share_of_atoms": 0.15, "formation_energy_eV_per_atom": -0.434, "structure_is_from": "the Materials Project"}, {"formula": "Ir", "share_of_atoms": 0.05}], "energy_above_that_mixture_meV_per_atom": 54}, "structure": {"cell": {"a": 4.779, "c": 10.56}, "sites": [["Ba", "2g", 0, 0.5, 0.2469], ["Ir", "1a", 0, 0, 0], ["Pt", "1b", 0.5, 0.5, 0], ["Pt", "2g", 0, 0.5, 0.6207], ["Sb", "1c", 0.5, 0.5, 0.5], ["Sb", "1d", 0, 0, 0.5], ["Sb", "2g", 0, 0.5, 0.8807]], "relaxed_in": "r²SCAN", "before_relaxation": {"source": "a calculated one from the Alexandria database", "space_group": "P-4m2", "cell": {"a": 4.824, "c": 10.591}, "sites": [["Ba", "2g", 0, 0.5, 0.2473], ["Ir", "1a", 0, 0, 0], ["Pt", "1b", 0.5, 0.5, 0], ["Pt", "2g", 0, 0.5, 0.6213], ["Sb", "1c", 0.5, 0.5, 0.5], ["Sb", "1d", 0, 0, 0.5], ["Sb", "2g", 0, 0.5, 0.8809]]}}, "notes_on_the_results": {"notes": ["No lower state came from starting with parallel or opposed spins."]}, "run_times": {"relaxation_and_ground_state": ["The learned potential PET-MAD, first guess at the structure, which DFT may not use (10 atoms): 12 s on 4 vCPUs (Intel Xeon).", "Our DFT code, r²SCAN single point, 8 runs: from 14 s (10 atoms, 128 k-points, light settings) to 50 s (20 atoms, 64 k-points, spin-polarised, light settings) on 4 vCPUs (AMD EPYC), summing to 3.7 min.", "Our DFT code, r²SCAN single point (20 atoms, 64 k-points, spin-polarised, light settings): 30 s on 16 vCPUs (AMD EPYC).", "Our DFT code, r²SCAN relaxation (10 atoms, 192 k-points, 4 steps): 11 s on 16 vCPUs (AMD EPYC).", "Our DFT code, r²SCAN single point with band energies (10 atoms, 192 k-points, bands at 121 k-points): 18 s on 16 vCPUs (AMD EPYC).", "Our DFT code, r²SCAN single point with density of states (10 atoms, 72 k-points, 576-point k-mesh for the density of states): 34 s on 4 vCPUs (AMD EPYC).", "Our DFT code, r²SCAN+SOC single point with density of states (10 atoms, 72 k-points, 576-point k-mesh for the density of states): 30 s on 16 vCPUs (AMD EPYC).", "Together these used 42 vCPU-minutes."]}}